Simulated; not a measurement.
{"formula": "Li2PuMo2O10", "space_group": "P-1", "property": "relaxed structure and formation energy", "method": {"name": "r²SCAN+U (U = 1 eV on Pu and 2.7 eV on Mo)", "program": "dft", "known_error": "On 18 oxides and halides of Np and Pu in our tests, each left out of the fit of its elements' energies, it missed measured formation enthalpies by 0.04 eV per atom on average, but, partly against estimated enthalpies, it put some halides 0.05 to 0.27 too low."}, "notes": ["A learned potential took the relaxation's first steps, and DFT finished it. No distortion of lower symmetry was looked for, except any that an order of spins or orbitals brings, so the crystal may be unstable against one.", "The values with spin–orbit coupling rest on a further run, with no atom moved and the spins started along c. All the others leave it out.", "The hull is built from a list of measured and predicted phases of these elements, in the same method. Most of those were relaxed by a learned potential and then loosely by DFT, which in a few left the potential's cell as it was.", "The energies of the metals with a U, and of O₂, F₂ and Cl₂, each have a shift that is fitted to measured formation enthalpies.", "The density takes Pu's mass number as 244.", "A label such as O1 counts that element's sites, in the structure's order.", "The formation energy is relative to bcc Li, Pu's fitted energy, Mo's fitted energy and O₂'s fitted energy.", "Our list of phases has no other structure of this formula, so none was compared.", "The moments on plutonium are the spins alone, without the orbital moment, which opposes the spin and is usually as large or larger. The real moments on plutonium, and their order, may be quite different, or they may vanish.", "Plutonium has no stable isotope, so this crystal is radioactive.", "The formation energy isn't corrected for spin–orbit coupling.", "In our tests on NpO₂ and PuO₂, the gap in r²SCAN+U was 0.9 to 1.4 eV too narrow (against the measured gaps in McCleskey et al., J. Appl. Phys. 113, 013515, 2013).", "With spin–orbit coupling a gap in r²SCAN+U is usually too narrow, so it needn't be nearer the real one than the gap without.", "r²SCAN+U can choose the wrong magnetic order, or give one to a crystal that really has none."], "caution": "Some of these results are doubtful; see the notes after them.", "structure": {"cell": {"a": 5.354, "b": 5.729, "c": 8.326, "alpha": 107.53, "beta": 100.7, "gamma": 104.6}, "sites": [["Li", "2i", 0.4761, 0.2174, 0.4358], ["Pu", "1a", 0, 0, 0], ["Mo", "2i", 0.0812, 0.3449, 0.6957], ["O", "2i", 0.0122, 0.6192, 0.8217], ["O", "2i", 0.2133, 0.2055, 0.8432], ["O", "2i", 0.2215, 0.8806, 0.455], ["O", "2i", 0.3091, 0.4436, 0.5838], ["O", "2i", 0.3013, 0.0475, 0.1518]], "relaxed_in": "r²SCAN+U (U = 1 eV on Pu and 2.7 eV on Mo)", "before_relaxation": {"source": "a guess, made by putting other elements into another crystal's structure, and relaxing or resizing it with learned potentials", "space_group": "P-1", "cell": {"a": 5.398, "b": 5.809, "c": 8.173, "alpha": 107.75, "beta": 100, "gamma": 105.38}, "sites": [["Li", "2i", 0.4748, 0.2152, 0.4342], ["Pu", "1a", 0, 0, 0], ["Mo", "2i", 0.0793, 0.3506, 0.697], ["O", "2i", 0.0293, 0.6306, 0.8291], ["O", "2i", 0.2128, 0.2124, 0.8434], ["O", "2i", 0.2274, 0.8715, 0.4478], ["O", "2i", 0.296, 0.4332, 0.5721], ["O", "2i", 0.3071, 0.0673, 0.1583]]}}, "values": {"formation_energy_eV_per_atom": -2.27, "energy_above_hull_meV_per_atom": 7, "band_gap_eV": 2.19, "gap_is_direct": true, "least_direct_gap_eV": 2.19, "density_g_per_cm3": 4.48, "volume_Å3_per_atom": 15.07, "magnetic_order": "ferromagnetic", "kind_of_order_is_decided_in_this_method": false, "net_moment_μB_per_formula_unit": 2.0, "band_gap_with_spin_orbit_eV": 2.09, "dimensions_of_bonding": 3, "is_polar": false, "nearest_neighbours_Å": {"Mo–O": 1.75, "Pu–O": 1.76, "Li–O": 2.0}, "neighbours": {"Li": "5 O at 2.00 to 2.18 Å [LiO₅ trigonal bipyramid]", "Pu": "6 O (2 at 1.76, 2 at 2.26 and 2 at 2.28 Å, the nearest two 180° apart) [PuO₆ octahedron, uneven bonds, angles 86 to 94°]", "Mo": "4 O at 1.75 to 1.79 Å [MoO₄ tetrahedron]", "O1 and O2": "1 Mo at 1.78 to 1.79 Å and 1 Pu at 2.26 to 2.28 Å", "O3 and O4": "1 Mo at 1.75 to 1.76 Å and 2 Li at 2.00 to 2.13 Å", "O5": "1 Pu at 1.76 Å and 1 Li at 2.18 Å"}, "shortest_distances_of_other_pairs_Å": {"Li–Li": 3.02, "Li–Mo": 3.31, "Li–Pu": 3.67, "Pu–Mo": 3.67}, "lowest_mixture_of_other_formulas": [{"formula": "Li2Mo2O7", "space_group": "P-1", "share_of_atoms": 0.733, "formation_energy_eV_per_atom": -2.119, "structure_is_by_analogy": true}, {"formula": "PuO2", "space_group": "Fm-3m", "share_of_atoms": 0.2, "formation_energy_eV_per_atom": -3.613, "structure_is_from": "the Materials Project"}, {"formula": "O2", "share_of_atoms": 0.067}], "energy_above_that_mixture_meV_per_atom": 7}, "notes_on_the_results": {"notes": ["The lowest orders that were compared lie within 1 meV per magnetic atom of each other, so in this method the crystal would order only below about 10 K, if at all, unless other pairs of spins couple more strongly.", "Through its 5 O, Li shares edges with 2 Li, and corners with 1 Pu and 4 Mo. Through its 6 O, Pu shares corners with 2 Li and 4 Mo. Through its 4 O, Mo shares corners with 4 Li and 2 Pu.", "The magnetic order is undecided, since the lowest states are too close to rank with confidence.", "Occupations of the f and d shells' natural orbitals, out of 1 for each spin, with U = 2.7 eV on Mo and 1 eV on Pu: Pu, majority 0.99, 0.98, 0.67, 0.35, 0.34, 0.12, 0.08 and minority 0.60, 0.26, 0.25, 0.11, 0.09, 0.04, 0.00; Mo, 0.41, 0.40, 0.39 × 2, 0.38 in both spins. These 5f orbitals are found without spin–orbit coupling, which would mix them, so the real states are combinations of them.", "The electrons with a U may settle in several states, and this is the lowest that a search found in this cell.", "The band gap is direct, at the zone-boundary point k = (0.5, 0, −0.5). Both edges of the gap belong to the majority spin. The valence bands are as high at a point near k = (0.23, 0.19, 0.28), to within 0.01 eV. Here k is in the reciprocal axes of the conventional cell."]}, "run_times": {"relaxation_and_ground_state": ["The learned potential PET-OMat, first guess at the structure, which DFT may not use (15 atoms): 16 s on 4 vCPUs (Intel Xeon).", "r²SCAN+U single point, 20 runs (spin-polarised): from 7 s (15 atoms, 60 k-points, light settings) to 3.2 min (30 atoms, 96 k-points) on 16 vCPUs, summing to 13 min.", "r²SCAN+U single point, 3 runs (15 atoms, light settings): from 22 s to 31 s (both of those: 24 k-points, spin-polarised) on 4 vCPUs (Intel Xeon), summing to 81 s.", "r²SCAN+U search for the lowest filling of the orbitals, 2 runs (15 atoms, 18 k-points, spin-polarised, light settings): 42 to 80 s each on 4 vCPUs (Intel Xeon).", "r²SCAN+U relaxation (15 atoms, 60 k-points, spin-polarised, 13 steps): 4.4 min on 16 vCPUs (Intel Xeon).", "r²SCAN+U single point with band energies, 3 runs (15 atoms, spin-polarised): from 10 s (36 k-points, bands at 21 k-points) to 32 s (192 k-points, bands at 186 k-points) on 16 vCPUs (AMD EPYC), summing to 70 s.", "r²SCAN+U+SOC single point with band energies, 2 runs (15 atoms, 36 k-points): 2.0 min (bands at 21 k-points) and 3.6 min (with a search for the band edges over many further k-points) on 16 vCPUs.", "Together these used 6.7 vCPU-hours."]}}